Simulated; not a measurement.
{"formula": "CsTlPbF4", "space_group": "I4mm", "property": "effective masses", "method": {"name": "r²SCAN without spin–orbit coupling or phonons, as the bare bands' conductivity masses, averaged over each edge's carriers at 300 K", "program": "The DFT code and BoltzTraP2 26.3.1", "known_error": "Without spin–orbit coupling, masses in compounds of Tl, Pb, Bi, Po or At can be far off, and in our tests on two lead chalcogenides were about four times the measured ones or more."}, "notes": ["A carrier's mass is the harmonic mean over directions.", "The distance to the next band is the least at one k-point, among the states within 0.1 eV of the edge.", "Spin–orbit coupling on its heavy atoms can change the masses markedly.", "Values are capped at 50 mₑ. A heavier mass is only rough, and the interpolation's noise can make it far too light.", "Coordinates of k are in the reciprocal axes of the conventional cell.", "The remaining notes are on the crystal's structure and ground state.", "Without spin–orbit coupling, the gap in r²SCAN of a halide of Tl or Pb is typically about 10% too narrow.", "With spin–orbit coupling a gap in r²SCAN is usually too narrow, so it needn't be nearer the real one than the gap without."], "values": {"electron_mass_mₑ": 1.1, "electron_masses_by_direction_mₑ": {"in the ab plane": 0.82, "along c": 4.9}, "electron_density_of_states_mass_mₑ": 3.4, "effective_density_of_conduction_states_at_300_K_per_cm3": 1.5e+20, "conduction_bottom_at": "near k = (0.52, 0, 0)", "distance_to_the_next_conduction_band_eV": 0.19, "hole_mass_mₑ": 0.7, "hole_masses_by_direction_mₑ": {"in the ab plane": 0.46, "along c": "over 50"}, "hole_density_of_states_mass_mₑ": 1.9, "effective_density_of_valence_states_at_300_K_per_cm3": 6.7e+19, "valence_top_at": "zone-boundary point k = (0.5, 0.5, 0)", "distance_to_the_next_valence_band_eV": 1.83}, "structure": {"cell": {"a": 4.782, "c": 14.437}, "sites": [["Cs", "2a", 0, 0, 0], ["Tl", "2a", 0, 0, 0.2947], ["Pb", "2a", 0, 0, 0.6492], ["F", "2a", 0, 0, 0.4641], ["F", "2a", 0, 0, 0.8065], ["F", "4b", 0, 0.5, 0.1592]], "relaxed_in": "r²SCAN", "starting_structure": "a calculated one from the Alexandria database"}, "ground_state": {"method": "r²SCAN", "program": "dft", "energy_above_hull_meV_per_atom": 70, "magnetic_order": "none"}, "notes_on_the_results": {"notes": ["Holes, whose edge lies at the zone-boundary point k = (0.5, 0.5, 0): 0.46 mₑ in the ab plane and 1500 along c, with a harmonic mean of 0.70. Their density-of-states mass, with all bands and valleys, is 1.92 mₑ. At the edge's own wavevector, the next band lies 1.94 eV lower. Among the states within 0.1 eV of the edge, that vertical distance falls to about 1.83 eV."]}, "run_times": {"this_property": ["r²SCAN single point with band energies, 4 runs (7 atoms, 75 k-points): from 7 s (bands at 2 k-points) to 21 s (bands at 146 k-points) on 4 vCPUs (Intel Xeon), summing to 50 s.", "r²SCAN single point with band energies, 3 runs (7 atoms, 75 k-points): from 8 s (bands at 253 k-points) to 26 s (bands at 320 k-points) on 16 vCPUs (Intel Xeon), summing to 46 s.", "BoltzTraP2, band interpolation and Boltzmann transport (7 atoms, 3 bands, 513 irreducible k-points): 12 s on 4 vCPUs (AMD EPYC).", "Together these used 16 vCPU-minutes."]}}